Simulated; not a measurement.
{"formula": "Sc5RuPt4", "space_group": "P4/mmm", "property": "electric field gradients and quadrupole couplings", "method": {"name": "r²SCAN", "program": "dft", "known_error": "In our tests on 74 crystals, 83 quadrupole couplings of various elements lay typically 10% from the measured ones, and within 25% four times in five, though small ones can be far off."}, "notes": ["Spin–orbit coupling is left out, which can move the gradients at and beside Pt. In our tests it moved some heavy elements' by next to nothing, and Bi's in Bi₂Se₃ by over half."], "caution": "Some of these results are doubtful; see the notes after them.", "structure": {"cell": {"a": 3.268, "c": 16.282}, "sites": [["Sc", "1a", 0, 0, 0], ["Sc", "2g", 0, 0, 0.2034], ["Sc", "2g", 0, 0, 0.4058], ["Ru", "1d", 0.5, 0.5, 0.5], ["Pt", "2h", 0.5, 0.5, 0.1026], ["Pt", "2h", 0.5, 0.5, 0.303]], "relaxed_in": "r²SCAN", "starting_structure": "a calculated one from the Alexandria database"}, "values": {"sites": null}, "ground_state": {"method": "r²SCAN", "program": "dft", "energy_above_hull_meV_per_atom": 15, "magnetic_order": "none"}, "notes_on_the_results": {"notes": ["The gradients are for atoms at rest. Vzz is the tensor's principal value of largest size, in 10²¹ V/m², and η its asymmetry. A site's number counts its element's sites in the structure's order. None is given as a value, since a gradient at Pt didn't settle.", "The gradient at Pt1 didn't settle, since its Vzz of about −0.22 changes by 0.06 on a coarser mesh of k-points.", "At Pt2, Vzz = −9.84 along c and η = 0.", "By Löwdin's projections, Pt2's d orbitals hold 9.05 electrons, and dxy + dx²−y² − (dxz + dyz)/2 − dz² is +0.03, with z along the axis of Vzz. These counts move charge from anions to cations, so they compare only between sites with like neighbours, and to about 0.03 electron. A positive imbalance makes Vzz more positive, but uneven p orbitals, which aren't counted, often outweigh it.", "Vzz at other sites: Sc1 −0.37, Sc2 +0.34, Sc3 +0.52, Ru +5.23.", "At another element's site that isn't called unsure, a coarser mesh of k-points may change the gradient by up to a quarter, or by 0.04 × 10²¹ V/m² where it is small."]}, "run_times": {"this_property": ["r²SCAN single point with electric field gradients, 2 runs (10 atoms, 800 eV cutoff): 29 s (1,176 k-points) and 50 s (2,352 k-points) on 16 vCPUs (AMD EPYC).", "r²SCAN single point (10 atoms, 484 k-points): 24 s on 4 vCPUs (AMD EPYC).", "Together these used 23 vCPU-minutes."]}}